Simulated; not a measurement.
{"material": "amorphous SiO₂/largely crystalline HfO₂ with an oxide layer of Tc", "family": "dipole layers between amorphous silica and largely crystalline hafnia", "design": {"dopant": "Tc", "codopant": null, "share": 50}, "added_cations_1e14_per_cm2": {"Tc": 7.26}, "method": "Learned potentials made this structure. NEP89 quenched the two films, and PET-MAD relaxed them, and then, with every mass set to 25 u, melted the middle of the stack at 5000 K, held it at 3200 K for 4.5 ps, cooled it to 1400 K in 9 ps and then to 100 K, and relaxed it. r²SCAN at 500 eV (PAW, Γ point, dipole correction) then relaxed it for up to 12 steps, towards 0.12 eV/Å. Atoms tagged 0 stayed where the potentials put them, and those tagged 2 moved as one body. The undoped stacks' and crystalline oxides' values were calculated beforehand in the DFT code, with the same PAW files. A threshold shift is the vacuum step of a blank, which is the same stack with a layer of HfO₂, less this stack's. In trials with Tc alone, no chain of bonds joined the silica to the hafnia in 8 of 11 cells. The shift of such a cell is that of two separate faces with the oxide between them, and not of a bonded gate stack.", "check_against_measurements": "This method missed its check: for six elements, differences between mean shifts were 0.32 V off, where 0.25 was allowed and predicting no change gives 0.44. That supports a large change's direction, and not its size. The other quantities are unchecked. No measured shift was compared for Tc.", "limits": "There is no silicon channel, gate metal or fixed charge, and the layer was put at the interface by hand. The potentials have no explicit long-range electrostatics. PET-MAD's energies favour large dipoles more than r²SCAN's do, so it probably exaggerates differences between layers. The slab's free faces can set its gap. The melt's height is fixed by an assumed volume for each oxide, which the added thickness mostly repeats.", "note": "This is one small glass. Its step scatters from glass to glass by 0.6 to 1.2 V, depending on the layer, so only the mean of many is a prediction. A state's shares are as the DFT code divides it among the atoms, and another division would give other shares.", "zero_of_the_shifts": "The blank only adds HfO₂ to HfO₂, which should shift nothing, yet its vacuum step lies 0.26 ± 0.05 V from that of the stack with no layer, for an unknown cause. So the zero of these shifts is unsure by about that much, and those from the blank were mostly more negative than the measured ones.", "left_out_of_the_mean_because": "the gap was under 0.2 eV", "r2SCAN": {"vacuum_step_hafnia_less_silica_eV": 0.727, "slab_gap_eV": 0.055, "highest_filled_state_shares": {"O": 0.94, "Si": 0.0, "Hf": 0.04, "Tc": 0.01}, "lowest_empty_state_shares": {"O": 0.47, "Si": 0.02, "Hf": 0.0, "Tc": 0.51}, "threshold_shift_V": -1.181, "largest_force_left_eV_per_angstrom": 0.927, "dopants": {"Tc": {"effective_coordination_number": 4.05, "oxygen_bond_angstrom": 1.737, "share_of_its_oxygens_on_Si": 0.12, "share_of_its_oxygens_on_Hf": 0.44}}, "Si_O_Si_bridges": 46, "oxygens_on_one_Si": 4, "O_O_bonds": 0}, "structure_from_the_learned_potentials": {"cell_angstrom": [10.5, 10.5, 33.0], "elements": "O O Si Si Si O O O Si O O Si O O Si O Si O Si Si O O O O O Si O Si O O O O Si O Si Si O O Si O O O O Si O O O O O O Si O O Si O O O O O O Si O Si O Si Si O O O Si Si O O O O O O O Hf O O Hf O Hf O Hf Hf O Hf O Hf Hf O O Hf O O O Hf O O O O O O Hf O O Hf O O Hf O O Hf O Hf O Hf O Hf Hf Hf O Hf O Hf O O O Hf O O O O O O O O O Hf O O Hf O O O O Tc O O O O O O O Tc O Tc O O O O Tc Tc O Tc O Tc O O O O Tc O O O O O O", "tags": "111000111001100110111010000111100000001000100111101011110011111010111000221111211121221112211211222122211221112111112111122122111212121122111112111111111111111111111111111111111111", "positions_angstrom": [[5.114, 9.072, 10.788], [10.27, 0.986, 10.012], [0.702, 6.417, 11.174], [5.177, 0.056, 7.104], [10.236, 8.836, 7.49], [8.065, 0.122, 8.803], [6.635, 6.197, 22.148], [1.979, 10.296, 10.671], [7.119, 1.133, 12.509], [1.141, 4.42, 7.884], [4.697, 5.555, 5.924], [1.743, 3.363, 11.774], [6.841, 0.508, 11.04], [2.021, 5.082, 5.519], [1.091, 3.98, 6.317], [1.301, 7.844, 11.741], [3.68, 8.264, 13.774], [6.965, 6.523, 7.067], [9.241, 10.218, 9.834], [4.822, 4.946, 9.711], [1.094, 6.39, 9.598], [5.476, 10.496, 8.667], [8.063, 6.995, 9.411], [4.266, 1.364, 6.705], [8.49, 2.088, 7.074], [3.159, 6.142, 6.049], [2.283, 10.496, 5.734], [5.448, 0.074, 10.27], [1.245, 4.94, 11.685], [1.736, 2.562, 10.342], [5.088, 6.438, 10.292], [9.384, 10.019, 6.694], [2.674, 8.983, 6.247], [4.204, 9.258, 6.825], [2.622, 1.268, 6.717], [8.585, 3.684, 6.731], [8.774, 4.814, 7.911], [2.877, 6.382, 7.636], [1.43, 1.07, 9.774], [6.706, 0.15, 6.498], [2.934, 7.616, 5.365], [1.292, 8.655, 7.079], [0.32, 10.321, 12.665], [8.154, 0.487, 7.225], [1.854, 2.555, 6.139], [8.742, 9.174, 10.996], [3.217, 4.749, 9.586], [4.652, 9.186, 14.751], [5.337, 3.809, 10.741], [9.471, 7.399, 7.297], [4.711, 2.623, 11.657], [7.084, 4.106, 6.14], [7.034, 7.425, 11.752], [10.225, 1.284, 13.098], [4.438, 1.256, 10.783], [2.93, 7.217, 14.732], [10.009, 3.853, 5.884], [5.543, 4.683, 8.287], [2.755, 9.396, 13.091], [9.604, 6.599, 11.439], [8.409, 7.558, 10.892], [8.855, 5.774, 20.449], [1.545, 9.446, 12.002], [2.164, 1.002, 8.277], [5.467, 7.592, 11.357], [2.068, 5.464, 8.7], [0.679, 2.508, 12.666], [5.932, 2.241, 12.717], [3.302, 3.155, 12.285], [8.352, 6.4, 7.93], [6.032, 5.204, 6.814], [10.206, 9.215, 9.071], [9.394, 3.395, 25.99], [1.888, 10.256, 25.371], [10.018, 1.837, 24.222], [5.905, 9.058, 22.902], [7.264, 9.362, 20.68], [4.313, 4.699, 15.07], [3.33, 8.656, 25.82], [0.919, 6.695, 21.6], [5.359, 2.556, 20.776], [0.301, 2.825, 20.377], [9.972, 8.74, 27.635], [5.95, 3.776, 24.796], [1.918, 1.661, 27.296], [3.099, 1.62, 25.633], [10.491, 6.704, 19.694], [3.252, 7.966, 23.904], [7.418, 7.278, 20.188], [4.148, 3.438, 25.786], [8.705, 1.477, 25.785], [0.655, 0.233, 23.562], [4.164, 6.2, 21.915], [6.829, 4.812, 26.53], [5.963, 10.394, 24.635], [1.756, 4.594, 14.198], [9.784, 7.09, 25.749], [7.231, 7.803, 27.561], [5.956, 6.676, 26.61], [8.007, 9.308, 24.07], [9.899, 10.231, 25.495], [1.523, 3.612, 25.496], [1.999, 8.708, 27.45], [6.777, 1.979, 25.072], [6.176, 5.688, 19.549], [0.645, 6.982, 27.21], [1.742, 6.872, 25.511], [4.562, 1.0, 23.694], [2.407, 5.331, 21.262], [2.329, 3.334, 21.614], [1.911, 5.087, 27.519], [3.836, 1.987, 22.171], [4.469, 6.483, 17.376], [3.611, 1.065, 20.193], [5.106, 7.303, 23.403], [5.331, 7.926, 19.531], [8.738, 5.3, 25.751], [0.162, 6.945, 15.014], [0.831, 3.347, 23.437], [7.69, 4.442, 24.081], [8.565, 5.253, 22.423], [3.042, 5.232, 25.811], [0.53, 3.444, 27.19], [2.116, 5.142, 23.441], [8.401, 8.599, 26.156], [9.914, 1.479, 27.478], [0.909, 6.934, 23.649], [10.003, 5.434, 23.941], [4.939, 5.728, 24.796], [7.398, 10.393, 26.154], [5.545, 4.642, 21.295], [9.935, 5.27, 27.531], [0.539, 8.824, 20.11], [5.415, 8.448, 25.373], [7.444, 6.94, 25.16], [0.465, 8.772, 23.516], [3.96, 6.823, 26.871], [4.326, 0.08, 26.058], [9.57, 10.177, 22.032], [2.259, 10.178, 21.837], [7.355, 1.904, 20.848], [7.267, 0.776, 22.48], [4.869, 3.598, 22.997], [0.706, 10.329, 27.084], [2.32, 2.107, 15.51], [8.687, 1.548, 12.586], [2.238, 1.808, 23.778], [4.617, 2.967, 18.144], [0.89, 1.462, 16.108], [7.07, 7.824, 14.818], [8.827, 7.732, 18.971], [0.916, 4.778, 19.774], [0.545, 1.676, 22.01], [0.322, 2.461, 17.347], [8.54, 7.701, 22.065], [6.964, 0.007, 13.698], [2.802, 5.402, 15.236], [1.233, 10.441, 16.728], [1.778, 10.031, 20.148], [2.916, 9.354, 19.135], [2.794, 6.869, 19.563], [4.586, 7.442, 12.715], [2.228, 5.143, 16.791], [4.43, 6.504, 19.043], [6.444, 9.348, 15.024], [4.292, 0.416, 17.627], [4.78, 1.459, 18.845], [10.097, 3.956, 21.945], [8.026, 9.464, 22.295], [6.484, 1.063, 19.078], [10.148, 1.313, 14.736], [0.549, 7.054, 17.745], [6.653, 9.926, 16.567], [9.832, 7.323, 16.443], [3.974, 4.797, 19.866], [9.032, 2.201, 19.901], [8.551, 6.234, 16.566], [7.409, 3.768, 21.542], [1.114, 0.996, 19.465], [9.261, 8.916, 16.251]]}, "structure_after_r2SCAN": {"cell_angstrom": [10.5, 10.5, 33.0], "elements": "O O Si Si Si O O O Si O O Si O O Si O Si O Si Si O O O O O Si O Si O O O O Si O Si Si O O Si O O O O Si O O O O O O Si O O Si O O O O O O Si O Si O Si Si O O O Si Si O O O O O O O Hf O O Hf O Hf O Hf Hf O Hf O Hf Hf O O Hf O O O Hf O O O O O O Hf O O Hf O O Hf O O Hf O Hf O Hf O Hf Hf Hf O Hf O Hf O O O Hf O O O O O O O O O Hf O O Hf O O O O Tc O O O O O O O Tc O Tc O O O O Tc Tc O Tc O Tc O O O O Tc O O O O O O", "tags": "111000111001100110111010000111100000001000100111101011110011111010111000221111211121221112211211222122211221112111112111122122111212121122111112111111111111111111111111111111111111", "positions_angstrom": [[5.076, 9.005, 10.71], [10.261, 1.002, 9.985], [0.718, 6.432, 11.189], [5.177, 0.056, 7.104], [10.236, 8.836, 7.49], [8.065, 0.122, 8.803], [6.681, 7.274, 21.863], [1.96, 10.295, 10.619], [7.102, 1.076, 12.546], [1.141, 4.42, 7.884], [4.697, 5.555, 5.924], [1.744, 3.372, 11.754], [6.792, 0.405, 11.096], [2.021, 5.082, 5.519], [1.091, 3.98, 6.317], [1.315, 7.867, 11.732], [3.768, 8.441, 13.732], [6.965, 6.523, 7.067], [9.244, 10.222, 9.832], [4.819, 4.907, 9.718], [1.1, 6.383, 9.606], [5.476, 10.496, 8.667], [8.069, 6.992, 9.41], [4.266, 1.364, 6.705], [8.49, 2.088, 7.074], [3.159, 6.142, 6.049], [2.283, 10.496, 5.734], [5.421, 0.027, 10.278], [1.277, 4.961, 11.71], [1.728, 2.576, 10.318], [5.092, 6.375, 10.334], [9.384, 10.019, 6.694], [2.674, 8.983, 6.247], [4.204, 9.258, 6.825], [2.622, 1.268, 6.717], [8.585, 3.684, 6.731], [8.774, 4.814, 7.911], [2.877, 6.382, 7.636], [1.42, 1.083, 9.76], [6.706, 0.15, 6.498], [2.934, 7.616, 5.365], [1.292, 8.655, 7.079], [0.321, 10.346, 12.627], [8.154, 0.487, 7.225], [1.854, 2.555, 6.139], [8.758, 9.174, 10.988], [3.212, 4.731, 9.572], [4.804, 9.374, 14.581], [5.32, 3.737, 10.71], [9.471, 7.399, 7.297], [4.699, 2.571, 11.658], [7.084, 4.106, 6.14], [7.036, 7.439, 11.743], [10.197, 1.304, 13.04], [4.408, 1.207, 10.786], [2.929, 7.461, 14.702], [10.009, 3.853, 5.884], [5.543, 4.683, 8.287], [2.798, 9.5, 13.0], [9.618, 6.611, 11.436], [8.414, 7.562, 10.893], [8.923, 6.924, 20.215], [1.552, 9.473, 11.97], [2.164, 1.002, 8.277], [5.463, 7.568, 11.356], [2.068, 5.464, 8.7], [0.656, 2.54, 12.631], [5.916, 2.198, 12.714], [3.292, 3.136, 12.276], [8.352, 6.4, 7.93], [6.032, 5.204, 6.814], [10.206, 9.215, 9.071], [9.425, 4.463, 25.706], [1.92, 11.324, 25.087], [10.049, 2.912, 23.944], [5.936, 10.136, 22.587], [7.302, 10.419, 20.3], [4.376, 4.977, 15.209], [3.362, 9.724, 25.536], [0.988, 7.781, 21.272], [5.368, 3.654, 20.452], [0.378, 3.866, 20.11], [10.004, 9.807, 27.35], [5.989, 4.839, 24.531], [1.95, 2.729, 27.012], [3.131, 2.687, 25.349], [10.523, 7.692, 19.367], [3.29, 9.023, 23.616], [7.442, 8.375, 19.829], [4.179, 4.506, 25.502], [8.737, 2.544, 25.501], [0.637, 1.271, 23.304], [4.207, 7.288, 21.578], [6.861, 5.88, 26.246], [5.989, 11.456, 24.382], [1.792, 4.813, 14.365], [9.816, 8.157, 25.465], [7.263, 8.87, 27.277], [5.987, 7.744, 26.325], [7.995, 10.451, 23.768], [9.93, 11.299, 25.21], [1.555, 4.679, 25.212], [2.031, 9.775, 27.166], [6.828, 3.037, 24.754], [6.226, 6.75, 19.247], [0.676, 8.05, 26.926], [1.774, 7.939, 25.227], [4.621, 2.111, 23.455], [2.454, 6.388, 20.975], [2.385, 4.385, 21.297], [1.943, 6.154, 27.235], [3.91, 3.094, 21.93], [4.517, 7.323, 17.073], [3.782, 1.874, 20.173], [5.161, 8.37, 23.11], [5.305, 8.963, 19.146], [8.77, 6.367, 25.467], [-0.052, 7.332, 14.676], [0.86, 4.402, 23.159], [7.721, 5.508, 23.792], [8.602, 6.305, 22.153], [3.074, 6.3, 25.526], [0.562, 4.512, 26.906], [2.164, 6.197, 23.123], [8.433, 9.667, 25.872], [9.946, 2.547, 27.194], [0.969, 8.001, 23.349], [10.049, 6.506, 23.65], [4.975, 6.801, 24.507], [7.43, 11.46, 25.87], [5.6, 5.719, 20.994], [9.966, 6.338, 27.247], [0.346, 9.842, 19.701], [5.447, 9.515, 25.088], [7.469, 8.02, 24.864], [0.414, 9.802, 23.294], [3.992, 7.89, 26.587], [4.358, 1.148, 25.774], [9.576, 11.267, 21.807], [2.025, 11.053, 21.593], [7.406, 3.03, 20.433], [7.253, 1.877, 22.018], [4.95, 4.701, 22.708], [0.738, 11.397, 26.8], [2.36, 2.064, 15.288], [8.668, 1.529, 12.509], [2.287, 2.878, 23.482], [4.124, 3.695, 17.978], [0.868, 1.757, 15.982], [6.72, 7.676, 14.973], [8.761, 8.561, 18.423], [0.937, 5.836, 19.473], [0.59, 2.748, 21.741], [0.382, 3.093, 16.889], [8.519, 8.839, 21.751], [7.038, 0.026, 13.802], [2.866, 5.699, 15.315], [0.998, 10.895, 16.96], [1.664, 10.957, 19.9], [2.884, 10.262, 19.026], [2.777, 7.851, 19.17], [4.583, 7.475, 12.714], [2.289, 5.64, 16.891], [4.442, 7.5, 18.743], [6.579, 9.326, 15.154], [4.382, 1.118, 17.62], [4.743, 2.336, 18.701], [10.14, 5.021, 21.647], [7.998, 10.576, 21.978], [6.513, 2.283, 18.685], [10.123, 1.359, 14.674], [0.467, 7.896, 17.272], [6.384, 9.772, 16.749], [9.649, 7.728, 16.099], [4.025, 5.814, 19.569], [9.132, 3.263, 19.551], [8.688, 6.401, 16.463], [7.472, 4.863, 21.187], [1.247, 2.031, 19.256], [8.598, 9.108, 15.53]]}, "run_times": ["melt and quench of 2 cells with the learned potential PET-MAD, 64 runs (180 atoms): 2,883 to 8,793 s each on 4 vCPUs (AMD EPYC, Intel Xeon).", "r²SCAN relaxation, 114 runs (180 atoms): 167 to 1,161 s each on 16 vCPUs (AMD EPYC, Intel Xeon).", "HSE06 single point, 4 runs (180 atoms): 916 to 1,909 s each on 16 vCPUs (AMD EPYC, Intel Xeon).", "r²SCAN relaxation (180 atoms): 895 s on 16 vCPUs (AMD EPYC)."]}